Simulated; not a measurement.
{"formula": "Li3Fe(CO3)(PO4)", "space_group": "P2_1/m", "property": "magnetic ground state among collinear orders", "method": {"name": "r²SCAN+U (U = 2.5 eV on Fe)", "program": "dft", "known_error": "On oxides and halides with a U in our tests, it told rightly whether a magnet has a net moment or is an antiferromagnet in 158 of 184, missed measured ordered moments by 0.3 μB on average, and gave an order to 10 of 11 that really have none. Its competing phases and elements may have used any of our builds. Put on one zero, their energies agreed within 0.13 meV per atom in nine of ten, but about one magnetic run in fifty ended in another state."}, "notes": ["The moments are spins alone, and a site's is that within a sphere whose radius is about 0.4 of its atom's shortest bond.", "In our tests on oxides, the gap in r²SCAN with a U missed measured ones by 0.5 eV on average, and was about as often too wide as too narrow."], "caution": "Some of these results are doubtful; see the notes after them.", "values": {"magnetic_order": "antiferromagnetic", "kind_of_order_is_decided_in_this_method": true, "net_moment_μB_per_formula_unit": 0.0, "site_moments_μB": {"Fe": [3.41, -3.41]}, "list_of_orders": [{"order": "the ground state's order (spins opposed in 1/3 of the Fe–Fe pairs at 4.95 Å, all at 6.34 Å and half at 6.56 Å)", "energy_meV_per_magnetic_atom": -2.7}, {"order": "spins opposed in 2/3 of the Fe–Fe pairs at 4.95 Å, all at 6.34 Å and half at 6.56 Å", "energy_meV_per_magnetic_atom": -2.7}, {"order": "spins opposed in 2/3 of the Fe–Fe pairs at 4.95 Å, none at 6.34 Å and all at 6.56 Å", "energy_meV_per_magnetic_atom": -0.7}, {"order": "spins opposed in 2/3 of the Fe–Fe pairs at 4.95 Å, none at 6.34 Å and none at 6.56 Å", "energy_meV_per_magnetic_atom": -0.6}, {"order": "parallel spins", "energy_meV_per_magnetic_atom": 0}]}, "structure": {"cell": {"a": 4.96, "b": 6.341, "c": 8.498, "beta": 97.09}, "sites": [["Li", "2e", 0.1964, 0.25, 0.1035], ["Li", "4f", 0.2715, 0.5146, 0.7277], ["Fe", "2e", 0.7872, 0.25, 0.6697], ["C", "2e", 0.6623, 0.25, 0.9629], ["P", "2e", 0.2677, 0.25, 0.4086], ["O", "2e", 0.1683, 0.25, 0.5707], ["O", "2e", 0.4795, 0.25, 0.8396], ["O", "2e", 0.5821, 0.25, 0.4285], ["O", "2e", 0.592, 0.25, 0.1036], ["O", "2e", 0.9115, 0.25, 0.9388], ["O", "4f", 0.1574, 0.0616, 0.3036]], "relaxed_in": "r²SCAN+U (U = 2.5 eV on Fe)", "starting_structure": "a calculated one from the Materials Project"}, "ground_state": {"method": "r²SCAN+U", "program": "dft", "energy_above_hull_meV_per_atom": 51}, "notes_on_the_results": {"notes": ["By their coarse meshes of k-points, the list's energies can be several meV off.", "Spins are opposed in 1/3 of the Fe–Fe pairs at 4.95 Å and in all at 6.34 Å. The spins form (010) layers 3.2 Å apart, two up and two down.", "This is the lowest state found from 11 collinear starts. The list's distances and energies, per Fe, are from rougher runs with fewer k-points, on the structure relaxed from parallel spins. With the full k-points, and relaxed only where that promised a gain, this state lies 2.7 meV per Fe below parallel spins. Relaxing this order promised next to no gain, so its structure is the one to which the parallel start relaxed. The list leaves out further states, from 0.0 up.", "The electrons with a U may settle in several states, and this is the lowest that a search found in this cell."]}}